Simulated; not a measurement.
{"formula": "ScN", "space_group": "Fm-3m", "property": "point defect", "of": {"defect": "Al on Sc's site"}, "method": {"name": "r²SCAN supercell at one k-point, searched from several starting structures in PBEsol, relaxed in VASP, given its energies by single points in our DFT code, corrected for its size, and set against HSE06's band edges, with VASP's changes of energy in a larger supercell of 128 atoms", "program": "VASP 6.6.1 for the supercells' structures, with our DFT code for their energies, our DFT code for the band edges and the permittivity, and pydefect 0.10.1 for the correction", "known_error": "This sort of defect wasn't checked systematically, but donors' levels deeper than 0.1 eV were 0.4 eV from measured ones on average, and anion vacancies' 0.6 eV; formation energies were 0.5 eV off for Schottky and Frenkel pairs, nearly all in halides, and a like calculation of neutral oxygen vacancies was 0.8 eV off; those tests had no larger supercell. All those tests but the oxygen vacancies' had VASP's energies for the supercells, and not our DFT code's. The cells weren't relaxed again in our DFT code, which would usually change the energies only slightly."}, "notes": ["N₂ is taken as no richer than at 1000 K and 1 bar, and all else is at 0 K.", "An electron that might trap itself beside it wasn't sought. Only the nearest neighbours are listed, so longer bonds may be left out."], "caution": "Some of these results are doubtful; see the notes after them.", "structure": {"cell": {"a": 4.498}, "sites": [["Sc", "4a", 0, 0, 0], ["N", "4b", 0.5, 0.5, 0.5]], "relaxed_in": "r²SCAN", "starting_structure": "a measured one from the Crystallography Open Database"}, "values": {"host_band_gap_eV": 0.92, "stable_charges": [0], "transition_levels": [], "formation_energy_with_fermi_level_at_valence_band_top_eV": {"0": 1.33}, "formation_energy_with_fermi_level_in_mid_gap_eV": 1.33, "growth_for_these_energies": {"favours_the_defect": "most", "chemical_potentials_from_elements_at_0_K_eV": {"Al": -2.23, "Sc": -3.33}, "in_equilibrium_with": ["solid AlN from the Materials Project"]}}, "ground_state": {"method": "r²SCAN", "program": "our DFT code", "energy_above_hull_meV_per_atom": 0, "magnetic_order": "none"}, "notes_on_the_results": {"notes": ["Charges from +2 to −2 were calculated, in a supercell of 54 atoms whose images lie 9.5 Å apart. There, at one mean-value k-point, away from Γ, VASP relaxed 13 defect structures with PBEsol, and then, with r²SCAN, the best at each charge that the defect held. A relaxation stops, often at its first step in the second functional, once it is predicted to gain under 4 meV more in the first or 8 meV in the second, and that gain is counted. One that runs out of steps may have up to 50 meV left. The size correction (after Kumagai and Oba) uses a static permittivity of 50.", "Aligned by the mean electrostatic potential, HSE06's valence-band top lies 0.38 eV below r²SCAN's, and its conduction-band bottom 0.22 eV above r²SCAN's, whose gap is 0.32 eV with the supercell's settings. Unless it is said below, a deep level stays put while those edges move, so its depth changes by that edge's shift.", "The formation energies and levels are from single points in our DFT code with r²SCAN, at the same k-point, on the structures that VASP relaxed: the perfect cell's and the defect's at charges of +2 and 0. The elements' energies are our DFT code's too, as the chemical potentials are. The structures, the spins, the orbitals that decide which states count and the changes in the larger supercell are VASP's. So are r²SCAN's own gap and band edges above.", "With r²SCAN, VASP also relaxed the states that are stable or nearly so in a larger supercell, of 128 atoms whose images lie 12.7 Å apart, and corrected them likewise. That changed their energies by −0.04 eV at 0. The results include those changes, while the structures and any other state's energy are the first cell's. Counting from the valence-band top, the first cell alone gave no level in the gap.", "The defect is neutral at every Fermi level, with no level in the gap.", "At a charge of 0, it has 6 N at 2.18 to 2.21 Å, where Sc had 6 N at 2.25 Å.", "With the Fermi level at the valence-band top, the formation energy is 3.71 eV at a charge of +2. By these runs that charge is never stable, and in a larger cell the defect may not keep it.", "The remaining notes are on the crystal's structure and ground state.", "In r²SCAN, a gap as narrow as this crystal's is often half the real one, or less."]}, "run_times": {"this_property": ["Our DFT code, r²SCAN single point, 4 runs: from 4 s (2 atoms, 7×7×7 k-mesh) to 12 s (54 atoms, 1 k-point) on 4 vCPUs, summing to 32 s.", "Our DFT code, HSE06 single point with band energies (2 atoms, 9×9×9 k-mesh, bands at 1 k-point): 7 s on 16 vCPUs (AMD EPYC).", "Our DFT code, r²SCAN single point with band energies (2 atoms, 9×9×9 k-mesh, bands at 4 k-points): 3 s on 4 vCPUs (AMD EPYC).", "Our DFT code, r²SCAN DFPT Γ-point phonons, permittivity and Born charges with their ground state (2 atoms, 10×10×10 k-mesh, 14×14×14 k-mesh for the density and further k-points of its own for the field's response): 13 s on 4 vCPUs (AMD EPYC).", "pydefect, finite-size charge corrections, 14 runs: 2 to 3 s each on 4 vCPUs (AMD EPYC), summing to 30 s.", "Its runs, timed or not, include those on the perfect crystal, and any on an element, but not those behind its hull of competing phases."]}}